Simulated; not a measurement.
{"formula": "Ca2AgAu6", "space_group": "P-3m1", "property": "relaxed structure and formation energy", "method": {"name": "r²SCAN", "program": "dft", "known_error": "On alloys and other crystals with few anions or none in our tests, it missed measured formation enthalpies by 0.05 eV per atom and volumes by 1.5% on average. Its competing phases and elements may have used any of our builds. Put on one zero, their energies agreed within 0.13 meV per atom in nine of ten, but about one magnetic run in fifty ended in another state."}, "notes": ["A learned potential took the relaxation's first steps, and DFT finished it. No distortion of lower symmetry was looked for, except any that an order of spins or orbitals brings, so the crystal may be unstable against one.", "The values with spin–orbit coupling rest on a further run, with no atom moved. All the others leave it out.", "The hull is built from a list of measured and predicted phases of these elements, in the same method. Most of those were relaxed by a learned potential and then loosely by DFT, which in a few left the potential's cell as it was.", "In our tests the cohesive energies of 22 transition metals missed by 0.4 eV per atom on average, and a compound carries its elements' errors in proportion.", "The states at the Fermi level are averaged over about 0.1 eV.", "The formation energy is relative to fcc Ca, fcc Ag and fcc Au.", "Our list of phases has no other structure of this formula, so none was compared."], "structure": {"cell": {"a": 5.781, "c": 6.466}, "sites": [["Ca", "2d", "1/3", "2/3", 0.1405], ["Ag", "1a", 0, 0, 0], ["Au", "6i", 0.1739, 0.8261, 0.6763]], "relaxed_in": "r²SCAN", "before_relaxation": {"source": "a calculated one from the Alexandria database", "space_group": "P-3m1", "cell": {"a": 5.938, "c": 6.337}, "sites": [["Ca", "2d", "1/3", "2/3", 0.15], ["Ag", "1a", 0, 0, 0], ["Au", "6i", 0.1763, 0.8237, 0.6758]]}}, "values": {"formation_energy_eV_per_atom": -0.494, "energy_above_hull_meV_per_atom": 58, "cohesive_energy_eV_per_atom": 3.56, "band_gap_eV": 0.0, "states_at_fermi_level_per_eV_per_atom": 0.46, "unenhanced_sommerfeld_coefficient_mJ_per_K2_per_mol_of_atoms": 1.07, "density_g_per_cm3": 12.15, "volume_Å3_per_atom": 20.79, "magnetic_order": "none", "formation_energy_with_spin_orbit_eV_per_atom": -0.499, "band_gap_with_spin_orbit_eV": 0.0, "states_at_fermi_level_with_spin_orbit_per_eV_per_atom": 0.48, "dimensions_of_bonding": 3, "is_polar": false, "nearest_neighbours_Å": {"Ag–Au": 2.72, "Ca–Au": 3.12}, "neighbours": {"Ca": "9 Au (6 at 3.12 and 3 at 3.40 Å), 3 Ag at 3.46 Å and 3 Ca at 3.80 Å", "Ag": "6 Au at 2.72 Å and 6 Ca at 3.46 Å [icosahedron]", "Au": "1 Ag at 2.72 Å, 6 Au (2 at 2.76, 2 at 2.87 and 2 at 3.02 Å) and 3 Ca (2 at 3.12 and 1 at 3.40 Å)"}, "lowest_mixture_of_other_formulas": [{"formula": "Ca2Au7", "space_group": "Cmcm", "share_of_atoms": 0.556, "formation_energy_eV_per_atom": -0.571, "structure_is_by_analogy": true}, {"formula": "CaAu2", "space_group": "Imma", "share_of_atoms": 0.296, "formation_energy_eV_per_atom": -0.763, "structure_is_from": "the Materials Project"}, {"formula": "Ag3Au", "space_group": "Pm-3m", "share_of_atoms": 0.148, "formation_energy_eV_per_atom": -0.059, "structure_is_from": "the Materials Project"}], "energy_above_that_mixture_meV_per_atom": 58}, "notes_on_the_results": {"notes": ["No lower state came from starting with parallel spins."]}, "run_times": {"relaxation_and_ground_state": ["The learned potential PET-MAD, first guess at the structure, which DFT may not use (9 atoms): 9 s on 4 vCPUs (AMD EPYC).", "r²SCAN single point, 5 runs (9 atoms): from 11 s (180 k-points, light settings) to 23 s (486 k-points) on 4 vCPUs (AMD EPYC), summing to 80 s.", "r²SCAN relaxation (9 atoms, 288 k-points, 6 steps): 14 s on 16 vCPUs (AMD EPYC).", "r²SCAN single point with band energies (9 atoms, 288 k-points, bands at 131 k-points): 10 s on 16 vCPUs (AMD EPYC).", "r²SCAN single point with density of states (9 atoms, 5×5×5 k-mesh, 10×10×10 k-mesh for the density of states): 26 s on 4 vCPUs (AMD EPYC).", "r²SCAN+SOC single point with density of states (9 atoms, 5×5×5 k-mesh, 10×10×10 k-mesh for the density of states): 31 s on 16 vCPUs (AMD EPYC).", "Together these used 22 vCPU-minutes."]}}